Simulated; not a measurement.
{"formula": "CaPdScO4", "space_group": "C2/c", "property": "magnetic ground state among collinear orders", "method": {"name": "r²SCAN", "program": "dft", "known_error": "On insulators without a U in our tests, it told rightly whether a magnet has a net moment or is an antiferromagnet in 124 of 135, missed measured ordered moments by 0.4 μB on average, and gave an order to 9 of 22 that really have none. Its competing phases and elements may have used any of our builds. Put on one zero, their energies agreed within 0.13 meV per atom in nine of ten, but about one magnetic run in fifty ended in another state."}, "notes": ["The moments are spins alone, and a site's is that within a sphere whose radius is about 0.4 of its atom's shortest bond.", "A label such as O1 counts that element's sites, in the structure's order."], "caution": "Some of these results are doubtful; see the notes after them.", "structure": {"cell": {"a": 9.493, "b": 7.536, "c": 6.576, "beta": 131.33}, "sites": [["Ca", "4e", 0, 0.4241, 0.25], ["Pd", "4c", 0.25, 0.25, 0], ["Sc", "4a", 0, 0, 0], ["O", "8f", 0.0181, 0.278, 0.9652], ["O", "8f", 0.1891, 0.0131, 0.4316]], "relaxed_in": "r²SCAN", "starting_structure": "a calculated one from the Alexandria database"}, "values": {"magnetic_order": "antiferromagnetic", "kind_of_order_is_decided_in_this_method": true, "net_moment_μB_per_formula_unit": 0.0, "site_moments_μB": {"Pd": [0.44, -0.44], "O1": [0.13, -0.13]}, "list_of_orders": [{"order": "the ground state's order (spins opposed in all of the Pd–Pd pairs at 3.57 Å and all at 4.98 Å)", "energy_meV_per_magnetic_atom": -59}, {"order": "spins opposed in all of the Pd–Pd pairs at 3.57 Å and half at 4.98 Å", "energy_meV_per_magnetic_atom": -58}, {"order": "spins opposed in all of the Pd–Pd pairs at 3.57 Å and none at 4.98 Å", "energy_meV_per_magnetic_atom": -57}, {"order": "spins opposed in half of the Pd–Pd pairs at 3.57 Å and half at 4.98 Å", "energy_meV_per_magnetic_atom": -12.3}, {"order": "parallel spins (0.1 μB on Pd)", "energy_meV_per_magnetic_atom": 0}]}, "ground_state": {"method": "r²SCAN", "program": "dft", "energy_above_hull_meV_per_atom": 91}, "notes_on_the_results": {"notes": ["By their coarse meshes of k-points, the list's energies can be several meV off.", "With no atom moved, an order that alternates from cell to cell lies 3.3 meV per Pd lower than the order that the search found.", "The crystal's relaxation began in space group Imma with 14 atoms in the primitive cell, and didn't keep that symmetry.", "Spins are opposed in all of the Pd–Pd pairs at 3.57 Å and in all at 5.00 Å. The spins form alternating (110) layers, 2.6 Å apart.", "This is the lowest state found from ten collinear starts. The list's distances and energies, per Pd, are from rougher runs with fewer k-points, on the structure relaxed from parallel spins. With the two compared states relaxed and with the full k-points, this state lies 111 meV per Pd below the state without moments. The list leaves out the state without moments, which lies at +1.1. In the list, the state at 0 is a metal.", "This order would keep the crystal's symmetry, but gains by a distortion that changes it, to which another order led.", "Without a U, the gap in r²SCAN of a compound with moments on an open d shell can be several times too narrow."]}}